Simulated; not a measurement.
{"formula": "LaMg6Ag2", "space_group": "P4/mmm", "property": "relaxed structure and formation energy", "method": {"name": "r²SCAN", "program": "dft", "known_error": "On alloys and other crystals with few anions or none in our tests, it missed measured formation enthalpies by 0.05 eV per atom and volumes by 1.5% on average. Its competing phases and elements may have used any of our builds. Put on one zero, their energies agreed within 0.13 meV per atom in nine of ten, but about one magnetic run in fifty ended in another state."}, "notes": ["A learned potential took the relaxation's first steps, and DFT finished it. No distortion of lower symmetry was looked for, except any that an order of spins or orbitals brings, so the crystal may be unstable against one.", "The hull is built from a list of measured and predicted phases of these elements, in the same method. Most of those were relaxed by a learned potential and then loosely by DFT, which in a few left the potential's cell as it was.", "In our tests the cohesive energies of 22 transition metals missed by 0.4 eV per atom on average, and a compound carries its elements' errors in proportion.", "The states at the Fermi level are averaged over about 0.1 eV.", "A label such as Mg1 counts that element's sites, in the structure's order.", "The formation energy is relative to double hcp La, hcp Mg and fcc Ag.", "Our list of phases has no other structure of this formula, so none was compared."], "structure": {"cell": {"a": 4.456, "c": 10.602}, "sites": [["La", "1a", 0, 0, 0], ["Mg", "1b", 0, 0, 0.5], ["Mg", "1d", 0.5, 0.5, 0.5], ["Mg", "4i", 0, 0.5, 0.285], ["Ag", "2h", 0.5, 0.5, 0.1289]], "relaxed_in": "r²SCAN", "before_relaxation": {"source": "a calculated one from the Alexandria database", "space_group": "P4/mmm", "cell": {"a": 4.44, "c": 10.855}, "sites": [["La", "1a", 0, 0, 0], ["Mg", "1b", 0, 0, 0.5], ["Mg", "1d", 0.5, 0.5, 0.5], ["Mg", "4i", 0, 0.5, 0.2848], ["Ag", "2h", 0.5, 0.5, 0.1278]]}}, "values": {"formation_energy_eV_per_atom": -0.141, "energy_above_hull_meV_per_atom": 38, "cohesive_energy_eV_per_atom": 2.36, "band_gap_eV": 0.0, "states_at_fermi_level_per_eV_per_atom": 0.52, "unenhanced_sommerfeld_coefficient_mJ_per_K2_per_mol_of_atoms": 1.22, "density_g_per_cm3": 3.95, "volume_Å3_per_atom": 23.39, "magnetic_order": "none", "dimensions_of_bonding": 3, "is_polar": false, "nearest_neighbours_Å": {"Ag–Ag": 2.73, "Mg–Ag": 2.78, "Mg–Mg": 3.15, "La–Ag": 3.43}, "neighbours": {"La": "8 Ag at 3.43 Å and 8 Mg at 3.75 Å", "Mg1": "12 Mg (4 at 3.15 and 8 at 3.19 Å) [cuboctahedron]", "Mg2": "12 Mg (4 at 3.15 and 8 at 3.19 Å) [cuboctahedron]", "Mg3": "2 Ag at 2.78 Å (107° apart), 8 Mg (4 at 3.15 and 4 at 3.19 Å) and 2 La at 3.75 Å [cuboctahedron]", "Ag": "1 Ag at 2.73 Å, 4 Mg at 2.78 Å and 4 La at 3.43 Å"}, "lowest_mixture_of_other_formulas": [{"formula": "LaMg9Ag3", "space_group": "C2/m", "share_of_atoms": 0.578, "formation_energy_eV_per_atom": -0.167, "structure_is_from": "Alexandria"}, {"formula": "LaMg4Ag", "space_group": "P-62m", "share_of_atoms": 0.267, "formation_energy_eV_per_atom": -0.183, "structure_is_by_analogy": true}, {"formula": "LaMg4Ag2", "space_group": "P4_2/mnm", "share_of_atoms": 0.156, "formation_energy_eV_per_atom": -0.213, "structure_is_from": "Alexandria"}], "energy_above_that_mixture_meV_per_atom": 38}, "notes_on_the_results": {"notes": ["No lower state came from starting with parallel spins."]}, "run_times": {"relaxation_and_ground_state": ["The learned potential PET-MAD, first guess at the structure, which DFT may not use (9 atoms): 11 s on 4 vCPUs (AMD EPYC).", "r²SCAN single point, 5 runs (9 atoms): from 7 s (144 k-points, light settings) to 16 s (432 k-points) on 4 vCPUs (AMD EPYC), summing to 63 s.", "r²SCAN relaxation (9 atoms, 196 k-points, 4 steps): 16 s on 4 vCPUs (AMD EPYC).", "r²SCAN relaxation (9 atoms, 432 k-points, 5 steps): 16 s on 16 vCPUs (AMD EPYC).", "r²SCAN single point with band energies (9 atoms, 256 k-points, bands at 121 k-points): 8 s on 16 vCPUs (AMD EPYC).", "Together these used 12 vCPU-minutes."]}}